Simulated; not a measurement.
{"formula": "Ba3Ir4Zn2", "space_group": "C2/m", "property": "orbital make-up of the electronic states", "method": {"name": "r²SCAN, with Löwdin's projections of the states", "program": "our DFT code", "known_error": "In our tests on 61 crystals, our DFT code and VASP agreed within 0.05 eV on a centre and 1 point on a share nine times in ten, but another choice of orbitals often changes a share by 10 to 60% of itself, and typically moves a centre by 0.1 eV, or by 0.3 for an early metal's d and 0.7 for a metal's p."}, "notes": ["Our DFT code projects the states on free atoms' orbitals, made orthogonal by Löwdin's method, and our own script averages over energy, so counts and shares are approximate.", "A shell's centre is the mean energy of the middle 80% of its filled states, over all its element's atoms, and its marks are the means around their 10% and 90% points. Its count includes its share of the bonds, so a formally empty shell has one too.", "In our tests against measurement (in arXiv:1505.05245 and arXiv:2007.11150), r²SCAN put the d states of Zn and Cd 1.6 to 3.2 eV too high.", "Energies are from the Fermi level, and states are counted down to −12 eV, or −17 for Ba 5p and Zn 3d. A shell may have gaps between its marks, so its centre is a mean and needn't be a level. Weight in a distant band can pull a mark far out, and the centre too.", "Densities of states are of both spins, and are converged to about 5%, except beside narrow peaks and in dips. Those at the Fermi level are averaged over about 0.1 eV, so beside a steep edge they take in its tail.", "The rest of the states lies in shells that aren't named, such as most elements' outer s, or in no orbital, as between the atoms. Most metals' empty p shells aren't projected on, so their neighbours' counts and shares take in part of that weight.", "The empty d shell of Ba is projected on for the shares, and not for the counts.", "The d shell of Ba is wide enough to take in part of the neighbours' states, so its weight at the Fermi level can be too high.", "These states are calculated without spin–orbit coupling, which would split Ba 5p and Ir 5d.", "The remaining notes are on the crystal's structure and ground state.", "The magnetic orders were compared without spin–orbit coupling, which is strong on Ir, and can change which is lowest."], "caution": "The crystal's structure or ground state is in some doubt; see the notes after the results.", "structure": {"cell": {"a": 11.605, "b": 4.467, "c": 8.795, "beta": 106.39}, "sites": [["Ba", "2a", 0, 0, 0], ["Ba", "4i", 0.3744, 0, 0.6267], ["Ir", "4i", 0.0825, 0, 0.6286], ["Ir", "4i", 0.2347, 0, 0.9223], ["Zn", "4i", 0.3302, 0, 0.2268]], "relaxed_in": "r²SCAN", "starting_structure": "a calculated one from the Alexandria database"}, "values": {"filled_shells": {"Ba 5p": {"electrons_per_atom": 6.0, "centre_eV": -13.93, "lower_mark_eV": -14.5, "upper_mark_eV": -13.5}, "Ir 5d": {"electrons_per_atom": 8.3, "centre_eV": -2.69, "lower_mark_eV": -4.7, "upper_mark_eV": -1.0}, "Zn 3d": {"electrons_per_atom": 10.0, "centre_eV": -7.48, "lower_mark_eV": -7.7, "upper_mark_eV": -7.1}}, "states_at_the_fermi_level_per_eV_per_atom": 0.6, "mean_states_per_eV_per_atom_in_ranges_from_the_fermi_level": {"−1.5 to 0 eV": 0.52, "−0.3 to 0 eV": 0.43, "0 to 0.3 eV": 0.75, "0 to 1.5 eV": 0.74}, "shares_at_the_fermi_level_percent": {"Ir 5d": 61, "Ba 5d": 19, "Zn 3d": 1, "the rest": 19}, "states_at_the_fermi_level_per_eV_per_atom_of_its_element": {"Ba 5d": 0.35, "Ir 5d": 0.84, "Zn 3d": 0.015}}, "ground_state": {"method": "r²SCAN", "program": "our DFT code", "energy_above_hull_meV_per_atom": 60, "magnetic_order": "ferromagnetic", "kind_of_order_is_decided_in_this_method": false}, "notes_on_the_results": {"notes": ["Within 1.5 eV of the Fermi level the density of states, per eV and atom and averaged over about 0.1 eV, is highest (0.83) at the lower end of that range. Within 1.5 eV of the Fermi level it is lowest (0.35) at −0.85 eV.", "The remaining notes are on the crystal's structure and ground state.", "The magnetic order is undecided, since the lowest states are too close to rank with confidence. DFT often gives a metal weak moments that the real one lacks, so this one's may not be real.", "Spin–orbit coupling takes the ground state's largest spin moment from 0.35 to 0.21 μB."]}, "run_times": {"this_property": ["Our DFT code, r²SCAN single point with density of states, 2 runs (9 atoms, 405 k-points, 2,048-point k-mesh for the density of states, spin-polarised): 2.3 to 2.4 min each on 16 vCPUs (AMD EPYC).", "Of these, the runs added for the analysis of the shells (methods run: r²SCAN) used 37 vCPU-minutes.", "Of these, the runs added for the analysis of the Fermi level (methods run: r²SCAN) used 38 vCPU-minutes.", "A calculation may also rest on runs that weren't added for it."]}}